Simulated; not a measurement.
{"formula": "ScNiPdAu", "space_group": "I-4m2", "property": "plasma frequency and Fermi velocity", "method": {"name": "r²SCAN", "program": "The DFT code and BoltzTraP2 26.3.1", "known_error": "In our tests on 28 metals, its plasma frequencies missed the measured ones by 13% in the median and were mostly too high, most of all in the magnets Fe and FeSn, at 1.7 and 2.6 times the measured."}, "notes": ["BoltzTraP2 interpolated the bands from 301 irreducible k-points. The sums over the Fermi surface are at 300 K, without spin–orbit coupling. The plasma frequency is Drude's, unscreened. All electrons are taken to have one mean free path λ, which isn't calculated. Correlations that make electrons heavier are left out."], "structure": {"cell": {"a": 4.008, "c": 7.672}, "sites": [["Sc", "2a", 0, 0, 0], ["Ni", "2c", 0, 0.5, 0.25], ["Pd", "2d", 0, 0.5, 0.75], ["Au", "2b", 0, 0, 0.5]], "relaxed_in": "r²SCAN", "starting_structure": "a calculated one from the Alexandria database"}, "values": {"plasma_frequency_eV": 4.35, "rms_fermi_velocity_1e5_m_per_s": 5.64, "resistivity_times_mean_free_path_1e-16_ohm_m2": 15.5, "lowest_plasma_frequency_eV": 3.62, "highest_plasma_frequency_eV": 5.53, "resistivity_times_mean_free_path_along_best_axis_1e-16_ohm_m2": 9.85, "resistivity_times_mean_free_path_along_worst_axis_1e-16_ohm_m2": 21.9}, "ground_state": {"method": "r²SCAN", "program": "dft", "energy_above_hull_meV_per_atom": 110, "magnetic_order": "none"}, "notes_on_the_results": {"notes": ["The plasma frequency is 3.62 eV in the ab plane and 5.53 along c, with a root mean square of 4.35. On their own k-mesh, these sums have 0.35 states per eV and atom at the Fermi level.", "The resistivity times λ is 21.9 × 10⁻¹⁶ Ω m² in the ab plane and 9.85 along c, with a harmonic mean of 15.5."]}, "run_times": {"this_property": ["r²SCAN single point with band energies, 3 runs (4 atoms, 800 k-points): from 19 s (bands at 114 k-points) to 28 s (bands at 301 k-points) on 4 vCPUs (Intel Xeon), summing to 71 s.", "BoltzTraP2, band interpolation and Boltzmann transport, 2 runs (4 atoms, 3 bands): 6 s (114 irreducible k-points) and 6 s (301 irreducible k-points) on 4 vCPUs (AMD EPYC).", "Together these used 5.5 vCPU-minutes."]}}